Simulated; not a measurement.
{"material": "amorphous SiO₂/largely crystalline HfO₂ with an oxide layer of 75% Ag and 25% B", "family": "dipole layers between amorphous silica and largely crystalline hafnia", "design": {"dopant": "B", "codopant": "Ag", "share": 75}, "added_cations_1e14_per_cm2": {"Ag": 5.44, "B": 1.81}, "method": "Learned potentials made this structure. NEP89 quenched the two films, and PET-MAD relaxed them, and then, with every mass set to 25 u, melted the middle of the stack at 5000 K, held it at 3200 K for 4.5 ps, cooled it to 1400 K in 9 ps and then to 100 K, and relaxed it. r²SCAN at 500 eV (PAW, Γ point, dipole correction) then relaxed it for up to 12 steps, towards 0.12 eV/Å. Atoms tagged 0 stayed where the potentials put them, and those tagged 2 moved as one body. The undoped stacks' and crystalline oxides' values were calculated beforehand in the DFT code, with the same PAW files. A threshold shift is the vacuum step of a blank, which is the same stack with a layer of HfO₂, less this stack's.", "check_against_measurements": "This method missed its check: for six elements, differences between mean shifts were 0.32 V off, where 0.25 was allowed and predicting no change gives 0.44. That supports a large change's direction, and not its size. The other quantities are unchecked. No measured shift was compared for Ag. No measured shift was compared for B.", "limits": "There is no silicon channel, gate metal or fixed charge, and the layer was put at the interface by hand. The potentials have no explicit long-range electrostatics. PET-MAD's energies favour large dipoles more than r²SCAN's do, so it probably exaggerates differences between layers. The slab's free faces can set its gap. The melt's height is fixed by an assumed volume for each oxide, which the added thickness mostly repeats.", "note": "This is one small glass. Its step scatters from glass to glass by 0.6 to 1.2 V, depending on the layer, so only the mean of many is a prediction. A state's shares are as the DFT code divides it among the atoms, and another division would give other shares.", "zero_of_the_shifts": "The blank only adds HfO₂ to HfO₂, which should shift nothing, yet its vacuum step lies 0.26 ± 0.05 V from that of the stack with no layer, for an unknown cause. So the zero of these shifts is unsure by about that much, and those from the blank were mostly more negative than the measured ones.", "threshold_shift_of_all_cells_V": {"mean": -0.777, "standard_error": 0.094, "cells": 124, "mean_from_the_stack_with_no_layer": -0.51}, "r2SCAN": {"vacuum_step_hafnia_less_silica_eV": -2.249, "slab_gap_eV": 2.039, "highest_filled_state_shares": {"O": 0.52, "Si": 0.02, "Hf": 0.0, "Ag": 0.45, "B": 0.02}, "lowest_empty_state_shares": {"O": 0.41, "Si": 0.0, "Hf": 0.57, "Ag": 0.02, "B": 0.0}, "threshold_shift_V": 0.69, "largest_force_left_eV_per_angstrom": 0.083, "dopants": {"Ag": {"effective_coordination_number": 2.91, "oxygen_bond_angstrom": 2.255, "share_of_its_oxygens_on_Si": 0.86, "share_of_its_oxygens_on_Hf": 0.29}, "B": {"effective_coordination_number": 2.85, "oxygen_bond_angstrom": 1.373, "share_of_its_oxygens_on_Si": 0.33, "share_of_its_oxygens_on_Hf": 0.5}}, "Si_O_Si_bridges": 41, "oxygens_on_one_Si": 14, "O_O_bonds": 0}, "structure_from_the_learned_potentials": {"cell_angstrom": [10.5, 10.5, 29.0], "elements": "O O Si O O O O Si Si O O Si O O O Si O O Si Si Si O O Si O O O Si O O Si Si O O O O O Si Si O O O Si Si O O Si O O Si O O O O O O O O O Si O Si Si O O O O Si Si O O Si O Hf O Hf O Hf Hf O O Hf Hf O O O O Hf O O O O O O O Hf O Hf O Hf O Hf O O Hf O O Hf O O O Hf O Hf O O O O O Hf O O O Hf O O O O Hf Hf O Hf Hf Hf O O O Hf O O O O O Hf O O Ag Ag B O O Ag O O Ag Ag B Ag", "tags": "01110100010100111001001000001100110001001010111011101010000110101111011111221112112122221122211211111212211122222222111112111212122112122221122211111111111111", "positions_angstrom": [[2.293, 9.936, 7.463], [6.492, 0.235, 10.955], [9.454, 8.648, 14.296], [2.639, 5.303, 11.153], [10.026, 10.475, 7.668], [8.775, 7.444, 13.407], [7.614, 9.796, 6.359], [3.198, 8.731, 6.869], [0.568, 2.601, 8.936], [8.415, 9.917, 14.369], [9.346, 1.275, 5.571], [4.602, 0.276, 16.31], [1.461, 1.271, 8.944], [9.196, 4.045, 5.703], [6.048, 3.066, 12.735], [6.716, 5.702, 10.033], [6.165, 7.16, 13.65], [6.15, 9.936, 8.515], [1.002, 10.329, 8.362], [7.484, 3.405, 13.307], [3.392, 6.002, 7.745], [3.493, 7.612, 8.021], [7.713, 5.019, 13.348], [0.441, 7.893, 6.068], [5.853, 1.203, 6.553], [0.282, 7.858, 7.71], [1.754, 5.787, 7.811], [6.083, 5.442, 7.01], [7.335, 6.734, 11.218], [4.29, 1.059, 12.898], [0.398, 6.431, 8.52], [9.341, 2.633, 6.492], [7.898, 4.559, 10.048], [3.963, 3.135, 11.178], [2.081, 8.043, 5.796], [0.166, 2.857, 7.394], [4.703, 9.292, 6.387], [3.914, 4.56, 10.386], [6.062, 10.117, 6.898], [10.09, 9.16, 5.487], [3.885, 3.46, 13.949], [6.029, 2.026, 9.014], [4.216, 3.245, 15.52], [9.2, 10.286, 6.263], [1.423, 9.399, 9.629], [1.382, 3.837, 9.574], [2.755, 9.605, 10.583], [9.614, 5.577, 7.925], [10.03, 9.612, 11.454], [4.493, 2.603, 12.665], [9.694, 2.57, 9.831], [6.267, 6.156, 8.453], [3.846, 1.666, 15.923], [4.55, 5.86, 6.544], [3.951, 0.163, 9.989], [10.116, 6.56, 5.556], [7.469, 5.895, 6.237], [5.995, 3.833, 7.014], [8.076, 2.392, 7.472], [5.566, 0.496, 9.683], [3.686, 9.45, 16.002], [9.087, 5.544, 6.348], [9.067, 3.699, 10.809], [3.85, 4.76, 8.714], [3.426, 8.2, 10.869], [10.321, 4.517, 11.508], [5.327, 5.287, 10.75], [1.129, 5.01, 10.681], [6.465, 2.39, 7.496], [8.458, 2.91, 12.072], [0.524, 6.418, 10.091], [7.485, 6.578, 12.933], [8.181, 4.828, 17.854], [8.112, 0.633, 19.317], [4.625, 0.603, 21.503], [8.117, 1.865, 23.082], [0.982, 10.389, 17.516], [1.23, 6.292, 19.341], [2.677, 3.501, 18.18], [6.363, 3.016, 23.511], [6.242, 4.79, 19.604], [8.137, 0.897, 15.735], [9.863, 4.451, 21.98], [2.732, 1.971, 19.592], [4.625, 5.853, 21.498], [9.87, 0.575, 23.456], [1.114, 0.609, 21.499], [4.619, 7.113, 23.08], [0.958, 4.772, 18.017], [0.39, 9.072, 13.615], [9.873, 8.266, 23.509], [8.121, 8.581, 21.696], [4.622, 8.58, 21.691], [6.379, 10.185, 19.902], [5.73, 3.603, 16.048], [4.618, 1.865, 23.082], [6.662, 2.103, 19.434], [4.794, 6.378, 19.448], [9.838, 1.985, 19.539], [6.55, 3.487, 17.885], [4.474, 0.053, 17.955], [1.115, 1.866, 23.081], [1.379, 7.807, 17.858], [1.114, 3.333, 21.69], [1.116, 7.116, 23.076], [2.681, 9.898, 19.767], [10.215, 1.08, 15.846], [9.792, 3.547, 18.27], [6.374, 0.575, 23.454], [4.617, 3.327, 21.688], [2.867, 5.823, 23.442], [9.87, 9.703, 21.983], [8.113, 5.859, 21.499], [2.866, 4.446, 21.977], [8.115, 3.332, 21.692], [1.109, 5.856, 21.496], [4.634, 2.938, 18.369], [2.929, 4.843, 19.694], [6.519, 7.334, 19.526], [10.014, 8.776, 17.707], [4.455, 7.252, 17.649], [2.867, 8.263, 23.508], [1.873, 10.001, 11.994], [4.818, 1.21, 19.537], [9.77, 4.731, 19.913], [6.368, 5.824, 23.455], [9.694, 7.202, 18.969], [6.367, 8.265, 23.513], [3.146, 8.744, 18.066], [6.373, 9.699, 21.985], [8.125, 0.608, 21.501], [1.107, 0.793, 19.466], [8.05, 6.113, 19.451], [6.366, 4.45, 21.982], [2.996, 7.344, 19.703], [9.865, 3.017, 23.509], [2.867, 0.574, 23.45], [8.119, 7.113, 23.084], [2.866, 3.015, 23.507], [8.207, 2.267, 17.461], [9.93, 9.893, 19.77], [1.12, 8.583, 21.686], [9.864, 5.825, 23.452], [2.87, 9.699, 21.982], [0.981, 2.218, 17.554], [6.153, 0.376, 15.891], [7.893, 8.995, 10.776], [8.814, 0.758, 12.041], [0.573, 1.064, 16.829], [7.939, 2.5, 14.554], [3.192, 4.141, 16.393], [3.121, 9.788, 13.864], [9.734, 8.208, 15.847], [8.462, 10.123, 17.561], [6.046, 10.146, 13.13], [4.681, 7.764, 12.342], [0.557, 9.556, 12.297], [5.245, 7.238, 15.599]]}, "structure_after_r2SCAN": {"cell_angstrom": [10.5, 10.5, 29.0], "elements": "O O Si O O O O Si Si O O Si O O O Si O O Si Si Si O O Si O O O Si O O Si Si O O O O O Si Si O O O Si Si O O Si O O Si O O O O O O O O O Si O Si Si O O O O Si Si O O Si O Hf O Hf O Hf Hf O O Hf Hf O O O O Hf O O O O O O O Hf O Hf O Hf O Hf O O Hf O O Hf O O O Hf O Hf O O O O O Hf O O O Hf O O O O Hf Hf O Hf Hf Hf O O O Hf O O O O O Hf O O Ag Ag B O O Ag O O Ag Ag B Ag", "tags": "01110100010100111001001000001100110001001010111011101010000110101111011111221112112122221122211211111212211122222222111112111212122112122221122211111111111111", "positions_angstrom": [[2.293, 9.936, 7.463], [6.283, 0.163, 10.981], [9.276, 9.116, 14.025], [2.687, 5.34, 11.12], [10.026, 10.475, 7.668], [8.714, 7.857, 13.14], [7.614, 9.796, 6.359], [3.198, 8.731, 6.869], [0.568, 2.601, 8.936], [8.15, 10.31, 14.15], [9.346, 1.275, 5.571], [4.316, 0.932, 15.975], [1.461, 1.271, 8.944], [9.196, 4.045, 5.703], [6.025, 3.306, 12.663], [6.734, 5.789, 10.013], [6.178, 7.382, 13.532], [6.15, 9.936, 8.515], [1.002, 10.329, 8.362], [7.455, 3.749, 13.187], [3.392, 6.002, 7.745], [3.493, 7.612, 8.021], [7.756, 5.344, 13.106], [0.441, 7.893, 6.068], [5.853, 1.203, 6.553], [0.282, 7.858, 7.71], [1.754, 5.787, 7.811], [6.083, 5.442, 7.01], [7.282, 6.992, 11.04], [4.229, 1.36, 13.149], [0.398, 6.431, 8.52], [9.341, 2.633, 6.492], [7.949, 4.692, 10.08], [4.005, 3.14, 11.064], [2.081, 8.043, 5.796], [0.166, 2.857, 7.394], [4.703, 9.292, 6.387], [3.954, 4.598, 10.359], [6.062, 10.117, 6.898], [10.09, 9.16, 5.487], [3.782, 3.927, 13.64], [6.029, 2.026, 9.014], [4.025, 3.881, 15.228], [9.2, 10.286, 6.263], [1.376, 9.356, 9.594], [1.406, 3.835, 9.562], [2.645, 9.762, 10.561], [9.614, 5.577, 7.925], [9.946, 10.26, 11.114], [4.474, 2.819, 12.615], [9.683, 2.646, 9.817], [6.267, 6.156, 8.453], [3.563, 2.369, 15.774], [4.55, 5.86, 6.544], [3.882, 0.183, 9.888], [10.116, 6.56, 5.556], [7.469, 5.895, 6.237], [5.995, 3.833, 7.014], [8.076, 2.392, 7.472], [5.502, 0.507, 9.654], [3.381, 10.114, 15.718], [9.087, 5.544, 6.348], [9.111, 3.786, 10.81], [3.85, 4.76, 8.714], [3.153, 8.362, 11.102], [10.394, 4.537, 11.523], [5.352, 5.351, 10.739], [1.177, 5.016, 10.664], [6.465, 2.39, 7.496], [8.457, 3.073, 12.085], [0.545, 6.421, 10.084], [7.474, 6.894, 12.726], [7.971, 5.403, 17.492], [7.878, 1.265, 18.967], [4.4, 1.252, 21.137], [7.892, 2.513, 22.716], [0.826, 10.961, 17.211], [1.03, 6.891, 18.972], [2.456, 4.106, 17.762], [6.138, 3.664, 23.145], [6.056, 5.399, 19.278], [7.906, 1.321, 15.491], [9.638, 5.099, 21.614], [2.494, 2.62, 19.227], [4.399, 6.501, 21.132], [9.645, 1.223, 23.09], [0.888, 1.257, 21.133], [4.394, 7.761, 22.713], [0.736, 5.359, 17.658], [0.16, 9.636, 13.333], [9.647, 8.914, 23.143], [7.895, 9.229, 21.33], [4.396, 9.228, 21.325], [6.16, 10.806, 19.544], [5.537, 4.229, 15.744], [4.392, 2.513, 22.716], [6.414, 2.725, 19.137], [4.554, 6.973, 19.059], [9.658, 2.62, 19.226], [6.359, 4.068, 17.56], [4.225, 0.689, 17.633], [0.889, 2.514, 22.715], [1.175, 8.388, 17.529], [0.888, 3.981, 21.324], [0.891, 7.764, 22.71], [2.466, 10.532, 19.445], [9.994, 1.509, 15.528], [9.58, 4.138, 17.917], [6.148, 1.223, 23.088], [4.391, 3.975, 21.321], [2.641, 6.472, 23.075], [9.644, 10.351, 21.617], [7.887, 6.507, 21.133], [2.64, 5.094, 21.611], [7.889, 3.98, 21.326], [0.883, 6.504, 21.13], [4.42, 3.614, 18.068], [2.699, 5.469, 19.301], [6.288, 7.927, 19.12], [9.828, 9.36, 17.399], [4.207, 7.876, 17.284], [2.642, 8.911, 23.141], [1.756, 10.48, 11.792], [4.568, 1.857, 19.186], [9.546, 5.344, 19.549], [6.142, 6.472, 23.089], [9.482, 7.81, 18.65], [6.142, 8.913, 23.147], [2.916, 9.39, 17.722], [6.147, 10.347, 21.619], [7.9, 1.256, 21.135], [0.892, 1.425, 19.113], [7.822, 6.714, 19.077], [6.14, 5.098, 21.616], [2.796, 7.972, 19.369], [9.639, 3.665, 23.143], [2.642, 1.222, 23.084], [7.893, 7.761, 22.717], [2.641, 3.663, 23.141], [7.992, 2.764, 17.239], [9.721, 10.526, 19.429], [0.894, 9.231, 21.319], [9.638, 6.473, 23.085], [2.645, 10.347, 21.616], [0.746, 2.797, 17.154], [5.89, 1.002, 15.642], [8.187, 9.151, 10.224], [8.165, 0.868, 11.889], [0.377, 1.602, 16.479], [7.841, 3.058, 14.566], [3.014, 4.857, 16.03], [2.934, 9.718, 13.598], [9.573, 8.701, 15.576], [8.223, 10.644, 17.269], [5.728, 10.187, 13.17], [4.574, 7.813, 12.333], [0.401, 10.123, 12.019], [5.112, 7.723, 15.344]]}, "run_times": ["melt and quench of 2 cells with the learned potential PET-MAD, 64 runs (158 atoms): 3,214 to 6,331 s each on 4 vCPUs (AMD EPYC, Intel Xeon).", "r²SCAN relaxation, 126 runs (158 atoms): 135 to 856 s each on 16 vCPUs (AMD EPYC, Intel Xeon).", "HSE06 single point, 4 runs (158 atoms): 378 to 540 s each on 16 vCPUs (AMD EPYC)."]}